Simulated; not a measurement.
{"formula": "RbLiSi2O5", "space_group": "P2_1", "property": "band gap", "method": {"name": "HSE06, without phonons or spin–orbit coupling, but for the values that name the coupling", "program": "dft"}, "notes": ["Coordinates of k are in the reciprocal axes of the conventional cell."], "values": {"band_gap_eV": 6.61, "gap_type": "indirect", "valence_top_at": "zone-boundary point k = (0.5, 0, −0.5)", "conduction_bottom_at": "Γ", "least_direct_gap_eV": 6.69, "least_direct_gap_at": "Γ", "band_gap_with_spin_orbit_eV": 6.61}, "structure": {"cell": {"a": 6.086, "b": 4.861, "c": 8.263, "beta": 94.45}, "sites": [["Rb", "2a", 0.0382, 0, 0.1834], ["Li", "2a", 0.1293, 0.9947, 0.5908], ["Si", "2a", 0.3702, 0.4743, 0.4356], ["Si", "2a", 0.4445, 0.0515, 0.8915], ["O", "2a", 0.1492, 0.3481, 0.4895], ["O", "2a", 0.2009, 0.9946, 0.8205], ["O", "2a", 0.3675, 0.4887, 0.2373], ["O", "2a", 0.4086, 0.7948, 0.5002], ["O", "2a", 0.48, 0.3759, 0.944]], "relaxed_in": "r²SCAN", "starting_structure": "a guess, made by putting other elements into another crystal's structure, and relaxing or resizing it with learned potentials"}, "ground_state": {"method": "r²SCAN", "program": "dft", "energy_above_hull_meV_per_atom": 0, "band_gap_eV": 5.53, "magnetic_order": "none"}, "notes_on_the_results": {"notes": ["Spin–orbit coupling doesn't change the gap in r²SCAN on this structure, and so is taken not to change HSE06's."], "on_the_method": {"known_error": "In our tests on 19 crystals other than halides to which it gave over 6 eV, HSE06 missed the measured gap, mostly an edge of absorption, by 0.65 eV on average, and was usually too narrow."}}, "run_times": {"this_property": ["HSE06 single point with band energies (18 atoms, 24 k-points, bands at 5 k-points): 31 s on 16 vCPUs (Intel Xeon).", "r²SCAN+SOC single point with band energies (18 atoms, 36 k-points, with a search for the band edges over many further k-points): 82 s on 16 vCPUs (Intel Xeon).", "Together these used 30 vCPU-minutes.", "Of these, the runs added for a study of the band edges with spin–orbit coupling (methods run: r²SCAN+SOC) used 22 vCPU-minutes.", "A calculation may also rest on runs that weren't added for it."]}}